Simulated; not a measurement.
{"series": "Capture at the (-2/-3) level of C_N in wurtzite AlN, alone and with a neighbouring defect", "what_changes": "the neighbour", "about": "These values are gathered from the members' own records, and the series may have further members that aren't given here. A pair of members is compared in the methods that have both. The methods disagree on it if two put it in opposite orders, each by more than any stated margin, and it's otherwise too close to tell if one is within that margin. Signs are counted likewise. A percentage is null where the mean size is within the margin. Agreement between methods doesn't show that they're right.", "quantities": [{"quantity": "the level above the valence band, in eV", "methods_and_checks": ["DFT, in supercells of 120 to 224 sites, with the screened hybrid HSE06, r²SCAN with 1/ε∞ of exact exchange (DD-r²SCAN), the middle-range hybrid HISS and plain r²SCAN. Each has its own band edges and its own curves, along the line between the two charges' minima. A small v is a vacancy. HSE06's levels passed their lab check, missing 55 measured ones, mostly in Si, Ge and GaN, by 0.13 eV on average (10% of the gap), while HISS's and r²SCAN's failed it. HSE06's differences within a host missed by 0.14 eV, nearly their own mean size, its only three in oxides were about 0.4 eV too shallow, and no gate oxide or silicon nitride was checked."], "members": [{"member": "C_N–v_Al", "note": "Its own record has further notes.", "HSE06": 3.1, "DD-r²SCAN": 3.46, "HISS": 3.52, "r²SCAN": 2.56}, {"member": "C_N–Li_Al", "note": "Its own record has further notes.", "HSE06": 4.0, "DD-r²SCAN": 4.6, "HISS": 4.57, "r²SCAN": 3.5}], "agreement": {"margin": 0.03, "all methods": {"on_each_member's_sign": {"agree": 2, "disagree": 0}, "on_each_pair's_order": {"agree": 1, "disagree": 0}}, "DD-r²SCAN against HSE06": {"on_each_member's_sign": {"agree": 2, "disagree": 0}, "on_each_pair's_order": {"agree": 1, "disagree": 0}, "mean_difference": 0.48, "mean_absolute_difference_as_percent_of_the_mean_size": 13.5, "mean_absolute_difference_in_changes_between_members_as_percent_of_their_mean_size": 26.7}, "HISS against HSE06": {"on_each_member's_sign": {"agree": 2, "disagree": 0}, "on_each_pair's_order": {"agree": 1, "disagree": 0}, "mean_difference": 0.495, "mean_absolute_difference_as_percent_of_the_mean_size": 13.9, "mean_absolute_difference_in_changes_between_members_as_percent_of_their_mean_size": 16.7}, "r²SCAN against HSE06": {"on_each_member's_sign": {"agree": 2, "disagree": 0}, "on_each_pair's_order": {"agree": 1, "disagree": 0}, "mean_difference": -0.52, "mean_absolute_difference_as_percent_of_the_mean_size": 14.6, "mean_absolute_difference_in_changes_between_members_as_percent_of_their_mean_size": 4.4}}}, {"quantity": "the mean of the two charges' relaxation energies, in eV", "methods_and_checks": ["DFT, in supercells of 120 to 224 sites, with the screened hybrid HSE06, r²SCAN with 1/ε∞ of exact exchange (DD-r²SCAN), the middle-range hybrid HISS and plain r²SCAN. Each has its own band edges and its own curves, along the line between the two charges' minima. A small v is a vacancy. These missed their lab check: 20 in HSE06, mostly in GaN, were too large by 0.17 eV on average (53% of their mean), as an offset and not a factor, though changes within a host were good to 28%."], "members": [{"member": "C_N–v_Al", "note": "Its own record has further notes.", "HSE06": 0.63, "DD-r²SCAN": 0.68, "HISS": 0.74, "r²SCAN": 0.54}, {"member": "C_N–Li_Al", "note": "Its own record has further notes.", "HSE06": 1.08, "DD-r²SCAN": 1.17, "HISS": 1.24, "r²SCAN": 1.04}], "agreement": {"margin": 0.03, "all methods": {"on_each_member's_sign": {"agree": 2, "disagree": 0}, "on_each_pair's_order": {"agree": 1, "disagree": 0}}, "DD-r²SCAN against HSE06": {"on_each_member's_sign": {"agree": 2, "disagree": 0}, "on_each_pair's_order": {"agree": 1, "disagree": 0}, "mean_difference": 0.07, "mean_absolute_difference_as_percent_of_the_mean_size": 8.2, "mean_absolute_difference_in_changes_between_members_as_percent_of_their_mean_size": 8.9}, "HISS against HSE06": {"on_each_member's_sign": {"agree": 2, "disagree": 0}, "on_each_pair's_order": {"agree": 1, "disagree": 0}, "mean_difference": 0.135, "mean_absolute_difference_as_percent_of_the_mean_size": 15.8, "mean_absolute_difference_in_changes_between_members_as_percent_of_their_mean_size": 11.1}, "r²SCAN against HSE06": {"on_each_member's_sign": {"agree": 2, "disagree": 0}, "on_each_pair's_order": {"agree": 1, "disagree": 0}, "mean_difference": -0.065, "mean_absolute_difference_as_percent_of_the_mean_size": 7.6, "mean_absolute_difference_in_changes_between_members_as_percent_of_their_mean_size": 11.1}}}, {"quantity": "the classical barrier to capturing an electron, in eV, where the level is in the gap and the curves give one under 2.5", "methods_and_checks": ["DFT, in supercells of 120 to 224 sites, with the screened hybrid HSE06, r²SCAN with 1/ε∞ of exact exchange (DD-r²SCAN), the middle-range hybrid HISS and plain r²SCAN. Each has its own band edges and its own curves, along the line between the two charges' minima. A small v is a vacancy. These missed their lab check: half of 16 in HSE06 were 0.12 to 2.3 eV where the measured activation energy is under 0.09, so a high one doesn't show that the real capture is slow."], "members": [{"member": "C_N–v_Al", "note": "Its own record has further notes."}, {"member": "C_N–Li_Al", "note": "Its own record has further notes."}]}]}